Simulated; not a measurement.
{"formula": "V12MoAl3", "space_group": "Pmmm", "property": "orbital make-up of the electronic states", "method": {"name": "r²SCAN, with Löwdin's projections of the states", "program": "our DFT code", "known_error": "In our tests on 61 crystals, our DFT code and VASP agreed within 0.05 eV on a centre and 1 point on a share nine times in ten, but another choice of orbitals often changes a share by 10 to 60% of itself, and typically moves a centre by 0.1 eV, or by 0.3 for an early metal's d and 0.7 for a metal's p."}, "notes": ["Our DFT code projects the states on free atoms' orbitals, made orthogonal by Löwdin's method, and our own script averages over energy, so counts and shares are approximate.", "A shell's centre is the mean energy of the middle 80% of its filled states, over all its element's atoms, and its marks are the means around their 10% and 90% points. Its count includes its share of the bonds, so a formally empty shell has one too.", "Energies are from the Fermi level, and states are counted down to −17 eV. A shell may have gaps between its marks, so its centre is a mean and needn't be a level. Weight in a distant band can pull a mark far out, and the centre too.", "Densities of states are of both spins, and are converged to about 5%, except beside narrow peaks and in dips. Those at the Fermi level are averaged over about 0.1 eV, so beside a steep edge they take in its tail.", "The rest of the states lies in shells that aren't named, such as most elements' outer s, or in no orbital, as between the atoms. Most metals' empty p shells aren't projected on, so their neighbours' counts and shares take in part of that weight."], "caution": "The crystal's structure or ground state is in some doubt; see the notes after the results.", "values": {"filled_shells": {"V 3d": {"electrons_per_atom": 4.0, "centre_eV": -1.44, "lower_mark_eV": -3.3, "upper_mark_eV": -0.3}, "Mo 4d": {"electrons_per_atom": 5.5, "centre_eV": -2.28, "lower_mark_eV": -3.6, "upper_mark_eV": -0.7}, "Al 3p": {"electrons_per_atom": 2.6, "centre_eV": -2.63, "lower_mark_eV": -4.6, "upper_mark_eV": -0.9}}, "states_at_the_fermi_level_per_eV_per_atom": 1.17, "mean_states_per_eV_per_atom_in_ranges_from_the_fermi_level": {"−1.5 to 0 eV": 1.34, "−0.3 to 0 eV": 1.26, "0 to 0.3 eV": 1.04, "0 to 1.5 eV": 0.8}, "shares_at_the_fermi_level_percent": {"V 3d": 86, "Al 3p": 4, "Mo 4d": 2, "the rest": 9}, "states_at_the_fermi_level_per_eV_per_atom_of_its_element": {"V 3d": 1.34, "Mo 4d": 0.3, "Al 3p": 0.22}}, "structure": {"cell": {"a": 4.761, "b": 4.844, "c": 9.529}, "sites": [["V", "2i", 0.2528, 0, 0], ["V", "2j", 0.2627, 0, 0.5], ["V", "2r", 0, 0.5, 0.1266], ["V", "2r", 0, 0.5, 0.3747], ["V", "4v", 0.5, 0.2531, 0.2503], ["Mo", "1f", 0.5, 0.5, 0], ["Al", "1h", 0.5, 0.5, 0.5], ["Al", "2q", 0, 0, 0.2509]], "relaxed_in": "r²SCAN", "starting_structure": "a calculated one from the Alexandria database"}, "ground_state": {"method": "r²SCAN", "program": "our DFT code", "energy_above_hull_meV_per_atom": 90, "magnetic_order": "antiferromagnetic", "kind_of_order_is_decided_in_this_method": false}, "notes_on_the_results": {"notes": ["Within 1.5 eV of the Fermi level the density of states, per eV and atom and averaged over about 0.1 eV, is highest (1.49) at −1.30 eV. It stays above half of that from −2.33 to +0.33 eV, which reaches beyond those 1.5 eV. Within 1.5 eV of the Fermi level it is lowest (0.62) at +0.55 eV.", "The remaining notes are on the crystal's structure and ground state.", "The magnetic order is undecided, since the lowest states are too close to rank with confidence. Only some starts reach its moments, and DFT often gives such a metal moments that the real one lacks, so this one's may not be real."]}, "run_times": {"this_property": ["Our DFT code, r²SCAN single point with density of states (32 atoms, 6×6×6 k-mesh, 11×11×11 k-mesh for the density of states, spin-polarised): 4.7 min on 16 vCPUs (AMD EPYC)."]}}